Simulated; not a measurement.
{"formula": "Ba9In3N2", "space_group": "P6_3/mmc", "property": "relaxed structure and formation energy", "method": {"name": "r²SCAN", "program": "dft", "known_error": "On alloys and other crystals with few anions or none in our tests, it missed measured formation enthalpies by 0.05 eV per atom and volumes by 1.5% on average. Its competing phases and elements may have used any of our builds. Put on one zero, their energies agreed within 0.13 meV per atom in nine of ten, but about one magnetic run in fifty ended in another state."}, "notes": ["A learned potential took the relaxation's first steps, and DFT finished it. No distortion of lower symmetry was looked for, except any that an order of spins or orbitals brings, so the crystal may be unstable against one.", "The hull is built from a list of measured and predicted phases of these elements, in the same method. Most of those were relaxed by a learned potential and then loosely by DFT, which in a few left the potential's cell as it was.", "The states at the Fermi level are averaged over about 0.1 eV.", "A label such as Ba1 counts that element's sites, in the structure's order.", "The formation energy is relative to bcc Ba, tetragonal In and N₂ molecules.", "r²SCAN can give a metal moments that are too large, or that the real one lacks, and can choose the wrong order."], "caution": "Some of these results are doubtful; see the notes after them.", "values": {"formation_energy_eV_per_atom": -0.542, "energy_above_hull_meV_per_atom": 0, "cohesive_energy_eV_per_atom": 3.05, "band_gap_eV": 0.0, "states_at_fermi_level_per_eV_per_atom": 0.64, "unenhanced_sommerfeld_coefficient_mJ_per_K2_per_mol_of_atoms": 1.51, "density_g_per_cm3": 4.91, "volume_Å3_per_atom": 38.86, "magnetic_order": "ferromagnetic", "kind_of_order_is_decided_in_this_method": false, "net_moment_μB_per_formula_unit": 2.23, "dimensions_of_bonding": 3, "is_polar": false, "nearest_neighbours_Å": {"Ba–N": 2.62, "Ba–In": 3.93}, "neighbours": {"Ba1": "2 N at 2.79 Å (78° apart), 8 Ba (2 at 3.74, 4 at 3.86 and 2 at 4.22 Å) and 4 In (2 at 3.98 and 2 at 4.24 Å)", "Ba2": "1 N at 2.62 Å, 4 Ba (2 at 3.81 and 2 at 3.86 Å) and 4 In (1 at 3.93 and 3 at 3.99 Å)", "In1": "12 Ba (6 at 3.98 and 6 at 3.99 Å) [anticuboctahedron]", "In2": "12 Ba (3 at 3.93, 6 at 3.99 and 3 at 4.24 Å)", "N": "6 Ba (3 at 2.62 and 3 at 2.79 Å) [NBa₆ octahedron, angles 84 to 93°]"}, "lowest_mixture_of_other_formulas": [{"formula": "Ba3InN", "space_group": "C2/m", "share_of_atoms": 0.609, "formation_energy_eV_per_atom": -0.602, "structure_is_from": "our own calculations"}, {"formula": "Ba28In11", "space_group": "Imm2", "share_of_atoms": 0.328, "formation_energy_eV_per_atom": -0.395, "structure_is_by_analogy": true}, {"formula": "Ba2N", "space_group": "R-3m", "share_of_atoms": 0.063, "formation_energy_eV_per_atom": -0.59, "structure_is_from": "the Materials Project"}], "energy_above_that_mixture_meV_per_atom": -9}, "structure": {"cell": {"a": 7.959, "c": 19.834}, "sites": [["Ba", "6h", 0.4898, 0.9796, 0.25], ["Ba", "12k", 0.1738, 0.3476, 0.0894], ["In", "2b", 0, 0, 0.25], ["In", "4f", "1/3", "2/3", 0.5752], ["N", "4f", "1/3", "2/3", 0.1612]], "relaxed_in": "r²SCAN", "before_relaxation": {"source": "a calculated one from the Alexandria database", "space_group": "P6_3/mmc", "cell": {"a": 7.965, "c": 20.185}, "sites": [["Ba", "6h", 0.4913, 0.9826, 0.25], ["Ba", "12k", 0.1739, 0.3478, 0.0896], ["In", "2b", 0, 0, 0.25], ["In", "4f", "1/3", "2/3", 0.5732], ["N", "4f", "1/3", "2/3", 0.1618]]}}, "notes_on_the_results": {"notes": ["Another structure of this formula, one built by analogy with a form of Ca₉In₃N₂, in space group P-3m1, lies 6 meV per atom above the crystal.", "The magnetic order is undecided, since the lowest states are too close to rank with confidence."]}, "run_times": {"relaxation_and_ground_state": ["The learned potential PET-MAD, first guess at the structure, which DFT may not use (28 atoms): 13 s on 4 vCPUs (AMD EPYC).", "r²SCAN single point (28 atoms, 18 k-points, spin-polarised): 2.8 min on 4 vCPUs (Intel Xeon).", "r²SCAN single point, 11 runs (light settings): from 15 s (28 atoms, 50 k-points) to 2.3 min (28 atoms, 50 k-points, spin-polarised) on 16 vCPUs, summing to 13 min.", "r²SCAN relaxation, 5 runs (28 atoms, spin-polarised): from 33 s (50 k-points, 5 steps) to 8.3 min (147 k-points, 5 steps) on 16 vCPUs, summing to 18 min.", "r²SCAN relaxation, 3 runs (28 atoms, spin-polarised): from 36 min (144 k-points, 5 steps) to 2.5 h (147 k-points, 9 steps) on 32 vCPUs (Intel Xeon), summing to 3.7 h.", "r²SCAN single point, 2 runs (28 atoms, 147 k-points, spin-polarised): 18 to 40 min each on 16 vCPUs.", "r²SCAN single point with band energies (28 atoms, 147 k-points, bands at 45 k-points, spin-polarised): 3.0 min on 16 vCPUs (Intel Xeon).", "Together these used 145 vCPU-hours."]}}